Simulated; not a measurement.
{"case": "Mg in place of Ga at the interface of Pt(110) on β-Ga₂O₃(100)", "method": "The results below are calculated by density functional theory, and not measured. Each follows the name of its functional. The learned potential PET-MAD relaxed 89 starting structures. From its lowest and displacements of the best, r²SCAN in our DFT code (PAW, 500 eV, Gaussian smearing of 0.1 eV) relaxed 18 to 0.02 eV/Å on a shifted 4×3 k-mesh, and gave the listed sites' values on 7×5. The slab has a dipole correction. Its two ends are held, at the distance that PET-MAD's relaxation or else the clean cell gave, unless r²SCAN's stress across it was over 0.3 GPa and so reset that. HSE06, also in our DFT code, ran on the whole cell at r²SCAN's structures. Its value is its difference from r²SCAN on 4×3, added to r²SCAN's. Taking that on 2×2 instead moves the energies and shifts that are given by up to 0.02 eV. For 3 of HSE06's sites our DFT code warned that a state with a gap or unpaired electrons might lie lower, which wasn't pursued. Band edges are the bulk crystal's in the same functional, placed in the cell by the potential at its atoms. For the lower density, only each region's lowest site, and any undistorted rival of a distorted one, were relaxed again by r²SCAN in a wider cell, with spin where they had it and values on 3×4. The meshes leave a change of under about 0.03 eV between the densities unresolved. A site has spin only where a moment is given. Nothing has spin–orbit coupling.", "check_against_measurements": "Too few measurements were found to check this method on compounds: r²SCAN missed 5 measured shifts of the barrier, all but one by hydrogen at an unknown density, by 0.06 eV (root mean square), against 0.14 eV for guessing no change. At contacts on Si and Ge the same method failed its checks of both segregation energies and shifts. No measurement tested a segregation or partition energy at a contact on a compound, which site is lowest, the barriers themselves, or any value in HSE06 or at the lower density.", "numerical_checks": "In 24 cases at contacts, r²SCAN single points in VASP came within 0.08 eV of our DFT code's for one segregation energy each and any shift, and a finer k-mesh moved those by up to 0.04 eV. A longer search found no lower site for that energy but for a form of Se in Si that only a dense sheet can take. A slab thinner by a fifth moved four dopants' energies at one contact by up to 0.07 eV from the semiconductor's interior and 0.13 eV from the metal's.", "limits": "This is one ordered interface at 0 K, with one dopant atom in each cell. It has no steps, dislocations, vacancies, clusters or second phases, which can dominate a real sample, and nothing tests whether so much of the dopant would dissolve.", "interface": "Calculated figures here are r²SCAN's, unless another method is named. Pt (fcc, space group Fm-3m, with a = 3.94 Å before straining) is laid with its (110) face on β-Ga₂O₃(100), and its [0 0 1] direction along the semiconductor's [0 1 −1]. The semiconductor has r²SCAN's own lattice, and the contact is strained to fit it, by −0.1% along that direction and −3.4% across it, with a shear strain of 1.7%. That leaves it under a mean compression of 3.7 GPa, which a relaxed film lacks. That stress raises a dopant's energy inside the contact by about 0.11 eV for each 5 Å³ that it adds, and does the opposite for one that shrinks the crystal. This orientation was picked because it fits a small cell, and needn't be the one in which a real film grows. The oxide ends in its (100)B cleavage, between layers of GaO₆ octahedra. The β-Ga₂O₃ ends in a plane of 6 O and 3 Ga. The next plane has 4 Pt, and the one over it 5 Pt. The bonds from the semiconductor to the contact, up to 1.2 times the sum of the covalent radii, are 2 Ga–Pt of 2.51 to 2.57 Å and 2 O–Pt of 2.21 to 2.24 Å. The slab has 22 Å of the semiconductor under 16 Å of the contact. The contact's far face is held on the strained crystal's sites, and is bare. The semiconductor's far face is bare too. The learned potential PET-MAD searched over where the contact begins and how the two lie, with single atoms of Pt added or removed, and r²SCAN relaxed 10 of its lowest structures. The lowest of those was taken. Short anneals with that potential then found no lower arrangement of the same atoms, and in r²SCAN another is only 0.09 eV higher. The search may have missed a lower structure, and kept only abrupt ones, so any mixing or further reaction of the two crystals is left out. The structure wasn't compared with a measured one.", "definitions": "The segregation energy is that of the cell with Mg on the lowest site found at the interface, less that with it on the lowest found in one side's interior, both in place of Ga. It is negative where the dopant prefers the interface, which reaches from about 4.5 Å under the boundary to 3.1 Å over it. The boundary is the height at which β-Ga₂O₃, below, meets Pt. The energies in sites count from that lowest site at the interface. Every cell is neutral and has one dopant, so in an interior too the dopants form a sheet. Its carriers can pass to the other side, 1 to 2 nm away, so that reference isn't a bulk crystal's at a set Fermi level. The shift is the doped cell's barrier for electrons less the clean cell's, from the electrostatic potential at the deep atoms of each side, so that it includes any band bending in the first 1 to 2 nm. The barrier for holes changes by as much the other way. A barrier lies between the Fermi level and a band edge of bulk β-Ga₂O₃, and is negative where the Fermi level is in that band. It wasn't tried in place of O or Pt or as an interstitial, where it may lie lower.", "warnings": ["Some of these results are doubtful; see the notes after them."], "dopant_density_in_1e14_per_cm2": 1.89, "segregation_energy_eV": {"from the interior of β-Ga₂O₃": {"r2SCAN": -1.41, "HSE06": null}}, "electron_barrier_shift_eV": {"r2SCAN": 0.58, "HSE06": 0.65}, "lowest_site_at_the_interface": {"relaxed_in": "r2SCAN", "place": "the first atomic layer of β-Ga₂O₃", "sort": "in place of Ga", "height_over_the_boundary_A": -1.3, "neighbours": "5 O at 1.96 to 2.08 Å", "replaces_atom": 117}, "barriers_eV": {"r2SCAN": {"clean": {"for electrons": 0.7, "for holes": 2.32}, "doped": {"for electrons": 1.28, "for holes": 1.74}}, "HSE06": {"clean": {"for electrons": 1.14, "for holes": 3.05}, "doped": {"for electrons": 1.79, "for holes": 2.4}}}, "at_a_lower_density_in_r2SCAN": {"dopant_density_in_1e14_per_cm2": 0.94, "segregation_energy_eV": {"from the interior of β-Ga₂O₃": -0.88}, "electron_barrier_shift_eV": 0.29, "neighbours_at_the_interface": "5 O at 1.97 to 2.07 Å"}, "sites": [{"relaxed_in": "r2SCAN", "place": "the interior of β-Ga₂O₃", "sort": "in place of Ga", "height_over_the_boundary_A": -11.0, "neighbours": "6 O at 2.02 to 2.14 Å", "replaces_atom": 62, "counts_as_the_interface": false, "energy_eV": {"r2SCAN": 1.41, "HSE06": null}, "raises_the_upper_ends_levels_against_the_lowers_by_eV": {"r2SCAN": -2.24}}, {"relaxed_in": "r2SCAN", "place": "the sixth atomic layer of β-Ga₂O₃", "sort": "in place of Ga", "height_over_the_boundary_A": -7.2, "neighbours": "6 O at 1.97 to 2.15 Å", "replaces_atom": 87, "counts_as_the_interface": false, "energy_eV": {"r2SCAN": 0.89}, "raises_the_upper_ends_levels_against_the_lowers_by_eV": {"r2SCAN": -2.19}}, {"relaxed_in": "r2SCAN", "place": "the fourth atomic layer of β-Ga₂O₃", "sort": "in place of Ga", "height_over_the_boundary_A": -4.3, "neighbours": "4 O at 1.90 to 1.94 Å", "replaces_atom": 91, "counts_as_the_interface": true, "energy_eV": {"r2SCAN": 0.92, "HSE06": 0.89}, "electron_barrier_shift_eV": {"r2SCAN": 1.32, "HSE06": 1.46}}, {"relaxed_in": "r2SCAN", "place": "the second atomic layer of β-Ga₂O₃", "sort": "in place of Ga", "height_over_the_boundary_A": -2.0, "neighbours": "4 O at 1.90 to 1.98 Å", "replaces_atom": 106, "counts_as_the_interface": true, "energy_eV": {"r2SCAN": 0.44}, "electron_barrier_shift_eV": {"r2SCAN": 0.71}}, {"relaxed_in": "r2SCAN", "place": "the first atomic layer of β-Ga₂O₃", "sort": "in place of Ga", "height_over_the_boundary_A": -1.3, "neighbours": "5 O at 1.96 to 2.23 Å and 1 Pt at 2.70 Å", "replaces_atom": 107, "counts_as_the_interface": true, "energy_eV": {"r2SCAN": 0.17}, "electron_barrier_shift_eV": {"r2SCAN": 0.38}}, {"relaxed_in": "r2SCAN", "place": "the first atomic layer of β-Ga₂O₃", "sort": "in place of Ga", "height_over_the_boundary_A": -1.3, "neighbours": "5 O at 1.96 to 2.08 Å", "replaces_atom": 117, "counts_as_the_interface": true, "energy_eV": {"r2SCAN": 0.0, "HSE06": 0.0}, "electron_barrier_shift_eV": {"r2SCAN": 0.58, "HSE06": 0.65}}, {"relaxed_in": "r2SCAN", "place": "the first atomic layer of β-Ga₂O₃", "sort": "in place of Ga", "height_over_the_boundary_A": -1.3, "neighbours": "5 O at 1.97 to 2.23 Å", "replaces_atom": 97, "counts_as_the_interface": true, "energy_eV": {"r2SCAN": 0.06, "HSE06": 0.03}, "electron_barrier_shift_eV": {"r2SCAN": 0.49, "HSE06": 0.56}}], "change_in_an_electrons_potential_energy": {"about": "In r²SCAN, with the dopant on that lowest site: the median over the other atoms in slices of 4 Å, against the deep atoms of β-Ga₂O₃.", "height_over_the_boundary_A": [-22, -18, -14, -10, -6, -2, 3, 6, 10, 14, 17], "eV": [0.0, 0.0, 0.0, 0.0, 0.0, -0.09, -0.59, -0.58, -0.58, -0.58, -0.57]}, "why_null": ["For HSE06's segregation energy from β-Ga₂O₃ and an energy in sites: a run gave no sound result."], "structures": {"about": "Cartesian positions in Å, both relaxed in r²SCAN. The doped one has the lowest site at the interface, and began from PET-MAD's relaxed structure. Atoms count from 1.", "cell": [[3.0385, 5.8078, 0.0], [-6.0771, 5.8078, 0.0], [0.0, 0.0, 52.7777]], "boundary_z": 29.53, "held_atoms": [1, 2, 3, 4, 5, 15, 21, 22, 23, 24, 25, 35, 41, 42, 43, 44, 45, 55, 146, 147, 154, 155, 162, 163, 170, 171, 178, 179], "clean": ["Ga -4.556 5.838 7.378", "Ga -3.037 8.734 6.769", "O 1.521 4.183 6.520", "O -4.556 7.484 6.500", "O -3.037 5.851 8.441", "Ga -1.518 8.745 9.680", "Ga -3.037 4.367 13.394", "Ga -3.037 5.756 10.394", "Ga -1.518 7.342 12.603", "O -1.518 4.558 10.515", "O -3.037 8.564 12.513", "O -1.518 7.134 10.597", "O -3.037 5.961 12.424", "O -1.518 4.407 14.431", "O -3.037 8.711 8.662", "Ga 0.001 7.266 15.564", "Ga -1.518 4.276 16.365", "O 0.001 3.068 16.438", "O 0.001 5.677 16.541", "O -1.518 7.226 14.532", "Ga 1.521 5.838 7.378", "Ga 0.001 2.927 6.769", "O -1.518 4.183 6.520", "O -1.518 1.676 6.500", "O 0.001 0.043 8.441", "Ga 1.521 2.938 9.681", "Ga -3.037 10.175 13.393", "Ga -3.037 11.564 10.393", "Ga -4.557 7.342 12.603", "O -4.556 4.558 10.515", "O 0.001 2.756 12.513", "O -4.557 7.134 10.597", "O 0.001 0.153 12.424", "O -4.557 4.407 14.430", "O 0.001 2.903 8.662", "Ga -3.037 7.266 15.564", "Ga -1.518 10.085 16.364", "O -3.038 3.069 16.437", "O -3.038 5.677 16.541", "O -4.557 7.225 14.532", "Ga -1.518 5.838 7.378", "Ga -3.037 2.927 6.769", "O -1.518 9.991 6.520", "O -1.518 7.484 6.500", "O 0.001 5.851 8.441", "Ga -1.518 2.938 9.680", "Ga 0.001 4.367 13.394", "Ga 0.001 5.756 10.393", "Ga -1.518 1.534 12.603", "O 1.521 4.558 10.515", "O 0.001 8.564 12.513", "O 1.521 7.134 10.597", "O 0.001 5.961 12.424", "O 1.520 4.407 14.430", "O -3.037 2.903 8.662", "Ga 0.001 1.458 15.564", "Ga 1.520 4.277 16.365", "O -3.037 8.877 16.438", "O -3.038 11.485 16.541", "O 1.520 7.225 14.532", "Ga -1.516 2.907 19.352", "Ga 0.001 5.895 18.541", "O -1.519 7.104 18.470", "O -1.518 4.493 18.367", "O 0.002 2.947 20.387", "Ga 1.518 5.801 21.506", "Ga 0.000 2.809 22.326", "O -4.555 7.414 22.386", "O 1.518 4.216 22.493", "O -0.001 5.762 20.473", "Ga -1.519 8.714 19.346", "Ga -3.037 5.894 18.542", "O -4.557 7.103 18.473", "O -4.557 4.494 18.366", "O -3.038 2.950 20.381", "Ga -1.518 5.803 21.511", "Ga 0.002 8.624 22.312", "O -1.521 1.603 22.384", "O -1.512 4.213 22.489", "O -3.036 5.761 20.475", "Ga 1.518 2.906 19.349", "Ga 0.000 0.086 18.541", "O 1.520 7.105 18.473", "O 1.519 4.493 18.366", "O -3.038 8.757 20.380", "Ga -4.557 5.805 21.506", "Ga -3.039 8.629 22.310", "O -1.519 7.416 22.386", "O -1.524 10.025 22.487", "O -3.038 11.568 20.474", "Ga -0.002 1.444 25.349", "Ga 1.520 4.437 24.492", "O 0.004 5.639 24.410", "O -0.003 3.023 24.335", "O -4.531 7.310 26.343", "Ga -3.029 10.162 27.439", "Ga -4.567 7.161 28.288", "O -3.023 6.002 28.331", "O -2.918 8.614 28.502", "O 1.510 4.321 26.436", "Ga 0.019 7.256 25.274", "Ga -1.518 4.432 24.492", "O -3.041 5.637 24.388", "O -3.030 3.036 24.308", "O 1.499 7.260 26.362", "Ga -0.010 4.328 27.466", "Ga -1.503 1.505 28.323", "O -0.014 0.153 28.293", "O 0.045 2.746 28.392", "O -1.526 4.319 26.429", "Ga -3.053 7.243 25.257", "Ga -4.558 4.437 24.487", "O -3.037 11.458 24.442", "O -3.043 8.849 24.312", "O -1.524 7.274 26.267", "Ga -3.038 4.339 27.496", "Ga -1.520 7.260 28.160", "O -0.150 5.887 28.484", "O -0.025 8.501 28.352", "O -1.503 10.119 26.419", "Pt 1.692 6.825 30.779", "Pt -1.130 3.354 31.913", "Pt -0.798 5.644 33.304", "Pt -0.521 8.005 34.770", "Pt -2.888 6.672 31.778", "Pt -2.609 9.100 33.295", "Pt -5.341 5.594 34.814", "Pt 1.003 2.103 30.693", "Pt 1.347 4.461 31.998", "Pt 1.608 6.848 33.508", "Pt -1.125 3.350 34.836", "Pt -0.675 5.655 30.659", "Pt -0.496 8.062 31.811", "Pt -3.225 4.473 33.263", "Pt -2.908 6.750 34.756", "Pt -2.682 9.071 30.649", "Pt -5.290 5.569 31.868", "Pt 1.063 2.080 33.438", "Pt 1.326 4.466 34.827", "Pt -3.241 4.480 36.268", "Pt -2.938 6.796 37.678", "Pt -2.635 9.108 39.098", "Pt -5.372 5.633 40.533", "Pt 1.005 2.157 41.961", "Pt 1.309 4.477 43.411", "Pt 1.612 6.800 44.847", "Pt -1.123 3.316 46.278", "Pt 1.018 2.122 36.237", "Pt 1.317 4.464 37.647", "Pt 1.620 6.792 39.092", "Pt -1.118 3.318 40.532", "Pt -0.814 5.632 41.973", "Pt -0.511 7.958 43.413", "Pt -3.250 4.477 44.847", "Pt -2.946 6.800 46.278", "Pt -0.813 5.670 36.193", "Pt -0.513 7.967 37.681", "Pt -3.245 4.479 39.132", "Pt -2.944 6.806 40.555", "Pt -2.641 9.127 41.977", "Pt -5.379 5.643 43.405", "Pt 1.004 2.154 44.847", "Pt 1.308 4.477 46.278", "Pt -2.626 9.086 36.190", "Pt -5.363 5.608 37.679", "Pt 1.007 2.152 39.084", "Pt 1.313 4.471 40.522", "Pt 1.617 6.794 41.957", "Pt -1.118 3.309 43.404", "Pt -0.819 5.638 44.847", "Pt -0.515 7.962 46.278", "Pt 1.619 6.815 36.281", "Pt -1.123 3.341 37.683", "Pt -0.814 5.650 39.095", "Pt -0.509 7.954 40.551", "Pt -3.246 4.476 41.978", "Pt -2.946 6.802 43.415", "Pt -2.642 9.123 44.847", "Pt -5.377 5.639 46.278"], "doped": ["Ga -4.556 5.838 7.433", "Ga -3.037 8.734 6.823", "O 1.521 4.183 6.575", "O -4.556 7.484 6.554", "O -3.037 5.851 8.495", "Ga -1.518 8.742 9.735", "Ga -3.033 4.362 13.451", "Ga -3.036 5.753 10.449", "Ga -1.515 7.337 12.661", "O -1.517 4.555 10.571", "O -3.034 8.558 12.571", "O -1.516 7.131 10.654", "O -3.035 5.955 12.481", "O -1.514 4.400 14.488", "O -3.037 8.711 8.717", "Ga 0.006 7.256 15.622", "Ga -1.513 4.267 16.423", "O 0.006 3.059 16.496", "O 0.007 5.667 16.600", "O -1.514 7.217 14.590", "Ga 1.521 5.838 7.433", "Ga 0.001 2.927 6.823", "O -1.518 4.183 6.575", "O -1.518 1.676 6.554", "O 0.001 0.043 8.495", "Ga 1.521 2.934 9.735", "Ga -3.033 10.169 13.451", "Ga -3.036 11.560 10.449", "Ga -4.553 7.337 12.661", "O -4.555 4.555 10.570", "O 0.005 2.751 12.571", "O -4.555 7.131 10.653", "O 0.004 0.147 12.481", "O -4.552 4.400 14.488", "O 0.001 2.903 8.717", "Ga -3.033 7.255 15.623", "Ga -1.512 10.074 16.423", "O -3.032 3.058 16.496", "O -3.031 5.667 16.600", "O -4.552 7.217 14.590", "Ga -1.518 5.838 7.433", "Ga -3.037 2.927 6.823", "O -1.518 9.991 6.575", "O -1.518 7.484 6.554", "O 0.001 5.851 8.495", "Ga -1.518 2.934 9.736", "Ga 0.005 4.362 13.451", "Ga 0.003 5.753 10.449", "Ga -1.515 1.529 12.661", "O 1.522 4.554 10.570", "O 0.004 8.558 12.571", "O 1.522 7.131 10.654", "O 0.004 5.955 12.481", "O 1.525 4.400 14.488", "O -3.037 2.903 8.717", "Ga 0.006 1.448 15.622", "Ga 1.526 4.267 16.423", "O -3.032 8.867 16.496", "O -3.031 11.475 16.600", "O 1.525 7.217 14.590", "Ga -1.510 2.894 19.407", "Ga 0.008 5.882 18.600", "O -1.511 7.091 18.529", "O -1.512 4.481 18.425", "O 0.010 2.933 20.438", "Ga 1.528 5.786 21.563", "Ga 0.008 2.801 22.370", "O -4.549 7.397 22.447", "O 1.528 4.197 22.544", "O 0.007 5.747 20.533", "Ga -1.509 8.701 19.407", "Ga -3.030 5.881 18.602", "O -4.549 7.090 18.530", "O -4.549 4.481 18.425", "O -3.029 2.933 20.441", "Ga -1.509 5.786 21.573", "Ga 0.014 8.610 22.374", "O -1.507 1.586 22.444", "O -1.503 4.195 22.548", "O -3.028 5.747 20.536", "Ga 1.528 2.893 19.405", "Ga 0.009 0.073 18.601", "O 1.528 7.091 18.531", "O 1.527 4.481 18.425", "O -3.029 8.740 20.438", "Ga -4.547 5.786 21.570", "Ga -3.028 8.611 22.368", "O -1.509 7.397 22.451", "O -1.510 10.003 22.548", "O -3.028 11.552 20.533", "Ga 0.008 1.417 25.345", "Ga 1.526 4.409 24.546", "O 0.019 5.613 24.464", "O 0.006 3.008 24.380", "O -4.532 7.291 26.359", "Ga -3.032 10.152 27.497", "Ga -4.534 7.100 28.251", "O -3.093 5.930 28.457", "O -3.024 8.638 28.596", "O 1.509 4.291 26.499", "Ga 0.000 7.229 25.338", "Ga -1.502 4.411 24.569", "O -3.030 5.602 24.462", "O -3.012 3.017 24.374", "O 1.524 7.236 26.386", "Ga 0.020 4.279 27.571", "Ga -1.516 1.466 28.304", "O -0.035 0.152 28.371", "O 0.117 2.687 28.553", "O -1.486 4.285 26.524", "Ga -3.009 7.219 25.314", "Ga -4.541 4.398 24.559", "O -3.024 11.417 24.493", "O -3.036 8.829 24.369", "O -1.513 7.251 26.330", "Ga -3.016 4.307 27.589", "Mg -1.513 7.249 28.294", "O -0.051 5.807 28.621", "O 0.095 8.506 28.468", "O -1.495 10.094 26.503", "Pt 1.626 6.828 30.842", "Pt -1.241 3.391 31.937", "Pt -0.863 5.675 33.333", "Pt -0.587 8.043 34.777", "Pt -2.943 6.702 31.769", "Pt -2.673 9.117 33.302", "Pt -5.388 5.602 34.790", "Pt 0.866 2.195 30.701", "Pt 1.280 4.493 32.058", "Pt 1.547 6.875 33.545", "Pt -1.183 3.381 34.845", "Pt -0.716 5.651 30.671", "Pt -0.592 8.080 31.804", "Pt -3.295 4.502 33.246", "Pt -2.961 6.773 34.756", "Pt -2.788 9.097 30.634", "Pt -5.334 5.582 31.829", "Pt 1.004 2.084 33.377", "Pt 1.275 4.471 34.845", "Pt -3.292 4.507 36.272", "Pt -2.982 6.814 37.690", "Pt -2.669 9.126 39.109", "Pt -5.397 5.648 40.538", "Pt 0.990 2.167 41.966", "Pt 1.303 4.482 43.411", "Pt 1.612 6.800 44.847", "Pt -1.123 3.316 46.278", "Pt 0.976 2.118 36.199", "Pt 1.277 4.467 37.641", "Pt 1.586 6.802 39.080", "Pt -1.139 3.321 40.529", "Pt -0.826 5.635 41.970", "Pt -0.515 7.958 43.412", "Pt -3.250 4.477 44.847", "Pt -2.946 6.800 46.278", "Pt -0.863 5.694 36.213", "Pt -0.559 7.992 37.687", "Pt -3.279 4.494 39.140", "Pt -2.968 6.817 40.562", "Pt -2.655 9.135 41.979", "Pt -5.385 5.647 43.408", "Pt 1.004 2.154 44.847", "Pt 1.308 4.477 46.278", "Pt -2.675 9.106 36.208", "Pt -5.407 5.628 37.676", "Pt 0.974 2.159 39.081", "Pt 1.289 4.480 40.515", "Pt 1.603 6.797 41.955", "Pt -1.123 3.312 43.404", "Pt -0.819 5.638 44.847", "Pt -0.515 7.962 46.278", "Pt 1.566 6.836 36.276", "Pt -1.160 3.353 37.681", "Pt -0.847 5.659 39.097", "Pt -0.531 7.962 40.552", "Pt -3.259 4.480 41.981", "Pt -2.951 6.805 43.416", "Pt -2.642 9.123 44.847", "Pt -5.377 5.639 46.278"]}, "notes_on_the_results": {"warnings": ["Inside β-Ga₂O₃ the dopant trades some charge with Pt, which lowers that reference by an amount that depends on its depth and density.", "In r²SCAN a site about halfway to the interior of β-Ga₂O₃ differs from the like site there by −0.51 eV, so that reference depends on its depth or its neighbours.", "In r²SCAN the segregation energy from β-Ga₂O₃ changes by +0.53 eV at the lower density, so the main value isn't a lone dopant's."]}, "run_times": ["r²SCAN relaxation in our DFT code, 23 runs (179 atoms): 517 to 2,200 s each on 16 vCPUs (AMD EPYC).", "search of the dopant's sites with the learned potential PET-MAD (179 atoms): 306 s on 16 vCPUs (AMD EPYC).", "r²SCAN single point in our DFT code, 19 runs (179 atoms): 114 to 1,340 s each on 16 vCPUs (AMD EPYC).", "run in our DFT code that needed a larger machine, 2 runs (179 atoms): 1,592 to 2,391 s each on 16 vCPUs (AMD EPYC).", "r²SCAN single point in our DFT code, 5 runs (179 to 358 atoms): 810 to 1,553 s each on 32 vCPUs (AMD EPYC, Intel Xeon).", "HSE06 single point in our DFT code, 4 runs (179 atoms): 558 to 809 s each on 60 vCPUs (AMD EPYC, Intel Xeon).", "HSE06 single point in our DFT code, 5 runs (179 atoms): 259 to 398 s each on 32 vCPUs (AMD EPYC).", "run in our DFT code that needed a larger machine, 2 runs (179 atoms): 489 to 794 s each on 60 vCPUs (Intel Xeon).", "r²SCAN relaxation in our DFT code, 3 runs (358 atoms): 986 to 2,061 s each on 32 vCPUs (AMD EPYC).", "r²SCAN band edges of a bulk crystal in our DFT code, 2 runs (10 atoms): 10 to 37 s each on 16 vCPUs (AMD EPYC).", "HSE06 band edges of a bulk crystal in our DFT code (10 atoms): 34 s on 16 vCPUs (AMD EPYC)."]}